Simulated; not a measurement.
{"formula": "CoS2O6F2", "space_group": "P-3", "property": "dielectric response", "method": {"name": "r²SCAN+U+rVV10 (U = 2.3 eV on Co) finite displacements for the vibrations and the Born charges, by forces and Berry phases, and HSE06 perturbation theory for the electronic permittivity, at 0 K, in its magnetic order", "program": "dft", "known_error": "In our tests of this method on magnetic insulators in which HSE06 gave a value, most of them with a U, the electronic permittivity was typically 5% from the measured one (12 crystals, whose mean errors reached 10%), and the static one typically 7% (15, many measured at room temperature, whose mean errors reached 21%), but no tested crystal was made of layers or chains."}, "notes": ["Perturbation theory here doesn't take r²SCAN with spin, so the electronic permittivity is HSE06's, on the same structure.", "The indices and the reflectance, at normal incidence, hold well below the gap and above the vibrations, and the polarisability is by Clausius and Mossotti's relation. A single permittivity is a mean over directions, and the single index and the reflectance follow from the mean electronic permittivity. The principal indices are listed lowest first, and the birefringence is their spread.", "Tensors have x along a and y in the plane of a and b, and a Born tensor is that of the atom at its site's listed position, with a row for each direction of the field.", "The listed frequencies are harmonic, at Γ and transverse, with each degenerate set given once. Stability away from Γ wasn't calculated.", "The remaining notes are on the crystal's structure and ground state.", "In our tests on oxides, the gap in r²SCAN with a U missed measured ones by 0.5 eV on average, and was about as often too wide as too narrow.", "r²SCAN+U+rVV10 can choose the wrong magnetic order, or give one to a crystal that really has none."], "caution": "The crystal's structure or ground state is in some doubt; see the notes after the results.", "structure": {"cell": {"a": 4.958, "c": 6.661}, "sites": [["Co", "1a", 0, 0, 0], ["S", "2d", "1/3", "2/3", 0.2318], ["O", "6g", 0.0652, 0.3692, 0.1812], ["F", "2d", "1/3", "2/3", 0.4655]], "relaxed_in": "r²SCAN+U+rVV10 (U = 2.3 eV on Co)", "starting_structure": "a guess, made by putting other elements into another crystal's structure, and relaxing or resizing it with learned potentials"}, "values": {"static_permittivity": 3.98, "electronic_permittivity": 2.32, "ionic_permittivity": 1.65, "refractive_index": 1.52, "principal_refractive_indices": [1.474, 1.549, 1.549], "birefringence": 0.075, "reflectance_below_the_gap": 0.043, "electronic_polarisability_Å3_per_formula_unit": 10.4, "static_permittivity_tensor": [[4.2, 0, 0], [0, 4.2, 0], [0, 0, 3.53]], "electronic_permittivity_tensor": [[2.4, 0, 0], [0, 2.4, 0], [0, 0, 2.17]], "born_charges_e": [{"site": "Co", "mean": 2.39, "tensor": [[2.58, 0.32, 0], [-0.32, 2.58, 0], [0, 0, 2.02]]}, {"site": "S", "mean": 3.61, "tensor": [[3.78, -0.42, 0], [0.42, 3.78, 0], [0, 0, 3.27]]}, {"site": "O", "mean": -1.31, "tensor": [[-0.99, -0.2, -0.04], [-0.34, -2.07, -0.44], [-0.06, -0.44, -0.87]]}, {"site": "F", "mean": -0.87, "tensor": [[-0.47, 0.04, 0], [-0.04, -0.47, 0], [0, 0, -1.66]]}], "infrared_active_frequencies_cm-1": [116, 169, 234, 296, 419, 547, 606, 799, 1081, 1237], "permittivity_that_each_adds": [0.14, 0.13, 0.67, 0.1, 0.04, 0.06, 0.08, 0.12, 0.04, 0.27], "other_optical_frequencies_cm-1": [111, 158, 161, 272, 425, 557, 599, 842, 1110, 1226], "highest_polar_longitudinal_frequency_cm-1": 1339}, "ground_state": {"method": "r²SCAN+U+rVV10", "program": "dft", "energy_above_hull_meV_per_atom": 0, "magnetic_order": "ferromagnetic", "kind_of_order_is_decided_in_this_method": false}, "notes_on_the_results": {"notes": ["Of the 1.65 that the ions add to the mean permittivity, 0.67 comes from the vibration at 234 cm⁻¹ (kinetic energy 68% Co, 14% F and 13% O), 0.27 from that at 1237 cm⁻¹ (56% O and 44% S) and 0.14 from that at 116 cm⁻¹ (54% O and 41% F). The polar vibrations' mean frequency, weighted by what each adds and taken over inverse squares, is 238 cm⁻¹.", "The lowest optical vibration's kinetic energy is 59% O, 22% F and 19% S, and the highest one's 56% O and 44% S.", "The structure's symmetry forbids piezoelectricity.", "For comparison, the crystal was relaxed again and calculated wholly in PBEsol, with a U of 3.32 eV on Co, without dispersion forces. Its volume there is 22.7% larger. Its gap on the k-mesh is then 3.08 eV. That gives a mean electronic permittivity of 2.21 and a static one of 3.63, with the lowest vibration at 90 cm⁻¹. That relaxation, and any run in PBEsol with phonons or Berry phases, count in this record's times, but not in its values.", "The remaining notes are on the crystal's structure and ground state.", "The magnetic order is undecided, since the lowest states are too close to rank with confidence."]}, "run_times": {"this_property": ["r²SCAN+U+rVV10 finite-difference Γ-point phonons with their ground state (11 atoms, 81 k-points, spin-polarised): 77 s on 16 vCPUs (AMD EPYC).", "r²SCAN+U+rVV10 single point with Berry-phase polarisation (11 atoms, 100 k-points, spin-polarised): 11 s on 4 vCPUs (AMD EPYC).", "r²SCAN+U+rVV10 single point with Berry-phase polarisation, 11 runs (11 atoms, 100 k-points, spin-polarised): 10 to 13 s each on 16 vCPUs (AMD EPYC), summing to 2.1 min.", "HSE06 single point (11 atoms, 18 k-points, spin-polarised): 27 s on 16 vCPUs (AMD EPYC).", "HSE06 DFPT permittivity and Born charges with their ground state (11 atoms, 18 k-points, further k-points of its own for the field's response, spin-polarised): 76 s on 16 vCPUs (AMD EPYC).", "PBEsol+U single point, 4 runs (11 atoms, spin-polarised): from 6 s (36 k-points, light settings) to 7 s (81 k-points) on 4 vCPUs (AMD EPYC), summing to 26 s.", "PBEsol+U search for the lowest filling of the orbitals, 2 runs (11 atoms, 18 k-points, spin-polarised, light settings): 4 to 9 s each on 4 vCPUs (AMD EPYC).", "PBEsol+U relaxation, 2 runs (11 atoms, spin-polarised): 10 s (75 k-points, 2 steps) and 33 s (81 k-points, 15 steps) on 4 vCPUs (AMD EPYC).", "PBEsol+U relaxation (11 atoms, 288 k-points, spin-polarised, 2 steps): 12 s on 16 vCPUs (AMD EPYC).", "PBEsol+U single point with band energies (11 atoms, 288 k-points, bands at 72 k-points, spin-polarised): 10 s on 16 vCPUs (AMD EPYC).", "PBEsol+U single point with band energies (11 atoms, 288 k-points, bands at 14 k-points, spin-polarised): 17 s on 4 vCPUs (AMD EPYC).", "PBEsol+U DFPT Γ-point phonons, permittivity and Born charges with their ground state (11 atoms, 75 k-points, further k-points of its own for the field's response, spin-polarised): 55 s on 16 vCPUs (AMD EPYC).", "Together these used 1.8 vCPU-hours."]}}